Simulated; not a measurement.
{"formula": "Fe2PuCl8", "space_group": "C2/m", "property": "relaxed structure and formation energy", "method": {"name": "r²SCAN+U+rVV10 (U = 2.5 eV on Fe)", "program": "dft", "known_error": "On oxides and halides with a U in our tests, it missed measured formation enthalpies by 0.03 eV per atom and volumes by 2% on average."}, "notes": ["A learned potential took the relaxation's first steps, and DFT finished it. No distortion of lower symmetry was looked for, except any that an order of spins or orbitals brings, so the crystal may be unstable against one.", "The values with spin–orbit coupling rest on a further run, with no atom moved and the spins started along c. All the others leave it out. With Pa to Cm we haven't tested the coupling's effect on the formation energy against measurement, and it can differ much between functionals and between programs.", "The hull is built from a list of measured and predicted phases of these elements, in the same method. Most of those were relaxed by a learned potential and then loosely by DFT, which in a few left the potential's cell as it was.", "The energies of the metals with a U, and of O₂, F₂ and Cl₂, each have a shift that is fitted to measured formation enthalpies.", "The density takes Pu's mass number as 244.", "A label such as Cl1 counts that element's sites, in the structure's order.", "Our list of phases has no other structure of this formula, so none was compared.", "A partly filled 5f shell has several states in r²SCAN, and a calculation can end in one that is up to 0.1 eV per atom above the lowest, with another gap and another ranking of the magnetic orders.", "The moments on plutonium are the spins alone, without the orbital moment, which opposes the spin and is usually as large or larger. The real moments on plutonium, and their order, may be quite different, or they may vanish. With five 5f electrons plutonium's real moment is about 1 μB at most, and with six it is zero, so a larger spin here doesn't mean a larger real moment.", "Plutonium has no stable isotope, so this crystal is radioactive.", "Its gap is called direct or indirect in the zone of the magnetic cell, which is twice as large as the crystal's primitive cell and folds its bands. r²SCAN puts the filled 5f levels of plutonium too high and the empty ones too low, so the real gap may be much wider than r²SCAN's, as it was by 1.5 to 2 eV in our tests of three dioxides.", "r²SCAN+U+rVV10 can choose the wrong magnetic order, or give one to a crystal that really has none."], "caution": "Some of these results are doubtful; see the notes after them.", "structure": {"cell": {"a": 12.88, "b": 7.372, "c": 6.24, "beta": 93.21}, "sites": [["Fe", "4i", 0.1866, 0, 0.6306], ["Pu", "2a", 0, 0, 0], ["Cl", "4i", 0.1729, 0, 0.2563], ["Cl", "4i", 0.3474, 0, 0.7555], ["Cl", "8j", 0.084, 0.2386, 0.7446]], "relaxed_in": "r²SCAN+U+rVV10 (U = 2.5 eV on Fe)", "before_relaxation": {"source": "a calculated one from the Alexandria database", "space_group": "C2/m", "cell": {"a": 12.793, "b": 9.068, "c": 6.512, "beta": 96.08}, "sites": [["Fe", "4i", 0.1942, 0, 0.6418], ["Pu", "2a", 0, 0, 0], ["Cl", "4i", 0.173, 0, 0.2885], ["Cl", "4i", 0.3561, 0, 0.7675], ["Cl", "8j", 0.0987, 0.1921, 0.7629]]}}, "values": {"formation_energy_eV_per_atom": -1.487, "energy_above_hull_meV_per_atom": 114, "band_gap_eV": 0.52, "gap_is_direct": false, "least_direct_gap_eV": 0.54, "density_g_per_cm3": 3.59, "volume_Å3_per_atom": 26.89, "magnetic_order": "antiferromagnetic", "kind_of_order_is_decided_in_this_method": true, "net_moment_μB_per_formula_unit": 0.0, "formation_energy_with_spin_orbit_eV_per_atom": -1.491, "band_gap_with_spin_orbit_eV": 0.61, "dimensions_of_bonding": 1, "is_polar": false, "nearest_neighbours_Å": {"Fe–Cl": 2.17, "Pu–Cl": 2.64}, "neighbours": {"Fe": "4 Cl (1 at 2.17, 1 at 2.33 and 2 at 2.34 Å) [FeCl₄ tetrahedron, angles 98 to 116°]", "Pu": "6 Cl (4 at 2.64 and 2 at 2.67 Å) [PuCl₆ octahedron, angles 83 to 97°]", "Cl1": "1 Fe at 2.33 Å and 1 Pu at 2.67 Å", "Cl2": "1 Fe at 2.17 Å", "Cl3": "1 Fe at 2.34 Å and 1 Pu at 2.64 Å"}, "shortest_distances_of_other_pairs_Å": {"Fe–Pu": 3.42}, "lowest_mixture_of_other_formulas": [{"formula": "FeCl2", "space_group": "C2/m", "share_of_atoms": 0.545, "formation_energy_eV_per_atom": -1.217, "structure_is_from": "the Materials Project"}, {"formula": "PuCl4", "space_group": "C2/c", "share_of_atoms": 0.455, "formation_energy_eV_per_atom": -2.061, "structure_is_by_analogy": true}], "energy_above_that_mixture_meV_per_atom": 114}, "notes_on_the_results": {"notes": ["The crystal's relaxation moved far from the starting structure.", "Through its 4 Cl, Fe shares an edge with 1 Pu, and a corner with 1 Pu. Through its 6 Cl, Pu shares edges with 2 Fe, and corners with 2 Fe.", "The strongest bonds, judged by their lengths, form chains, and the shortest contact between those is Cl–Cl at 3.61 Å.", "The formation energy is relative to Fe's fitted energy, distorted δ-Pu (not its usual form, antiferromagnetic in r²SCAN+rVV10, unlike the real metal) and Cl₂'s fitted energy.", "Occupations of the d shells' natural orbitals, out of 1 for each spin, with U = 2.5 eV on Fe: Fe, majority 1.00 × 3, 0.99 × 2 and minority 0.81, 0.14, 0.12, 0.11, 0.05.", "The electrons with a U may settle in several states, and this is the lowest that a search found in this cell.", "Spin–orbit coupling changes the gap by at most a third, and on average narrows the direct gaps by under a third of the least one, so the bands are taken not to be inverted by it."]}, "run_times": {"relaxation_and_ground_state": ["The learned potential PET-OMat, first guess at the structure, which DFT may not use (11 atoms): 12 s on 4 vCPUs (AMD EPYC).", "r²SCAN+U+rVV10 single point, 8 runs (11 atoms, spin-polarised): from 87 s (48 k-points, light settings) to 2.6 min (30 k-points) on 4 vCPUs (Intel Xeon), summing to 15 min.", "r²SCAN+U+rVV10 single point, 32 runs (spin-polarised): from 11 s (22 atoms, 12 k-points, light settings) to 4.4 min (22 atoms, 30 k-points, light settings) on 16 vCPUs, summing to 28 min.", "r²SCAN+U+rVV10 search for the lowest filling of the orbitals, 2 runs (spin-polarised, light settings): 72 s (22 atoms, 4 k-points) and 2.1 min (11 atoms, 9 k-points) on 4 vCPUs (Intel Xeon).", "r²SCAN+U+rVV10 relaxation, 7 runs (spin-polarised): from 84 s (11 atoms, 72 k-points, 2 steps) to 16 min (11 atoms, 120 k-points, 21 steps) on 16 vCPUs (Intel Xeon), summing to 38 min.", "r²SCAN+U+rVV10 single point with band energies, 3 runs (22 atoms, spin-polarised): from 49 s (24 k-points, bands at 13 k-points) to 2.3 min (72 k-points, bands at 95 k-points) on 16 vCPUs (Intel Xeon), summing to 4.5 min.", "r²SCAN+U+rVV10+SOC single point with band energies, 2 runs (22 atoms, 24 k-points): 12 min (bands at 13 k-points) and 87 min (with a search for the band edges over many further k-points) on 16 vCPUs (Intel Xeon).", "Together these used 46 vCPU-hours."]}}